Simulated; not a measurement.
{"formula": "C14H16N2O6Zn", "space_group": "P-1", "property": "orbital make-up of the electronic states", "method": {"name": "r²SCAN+rVV10, with Löwdin's projections of the states", "program": "our DFT code", "known_error": "In our tests on 61 crystals, our DFT code and VASP agreed within 0.05 eV on a centre and 1 point on a share nine times in ten, but another choice of orbitals often changes a share by 10 to 60% of itself, and typically moves a centre by 0.1 eV, or by 0.3 for an early metal's d and 0.7 for a metal's p."}, "notes": ["Our DFT code projects the states on free atoms' orbitals, made orthogonal by Löwdin's method, and our own script averages over energy, so counts and shares are approximate.", "A shell's centre is the mean energy of the middle 80% of its filled states, over all its element's atoms, and its marks are the means around their 10% and 90% points. Its count includes its share of the bonds, so a formally empty shell has one too.", "What a shell has below the lowest energy that is counted, as in the 2s bands of N, O and F, is left out, so its count can be short.", "In our tests against measurement (in arXiv:1505.05245 and arXiv:2007.11150), r²SCAN put the d states of Zn and Cd 1.6 to 3.2 eV too high.", "Energies are from the valence-band top, and states are counted down to −12 eV, or −17 for Zn 3d. A shell may have gaps between its marks, so its centre is a mean and needn't be a level. Weight in a distant band can pull a mark far out, and the centre too.", "The shares of the highest filled and the lowest empty state are means over any states that are degenerate with them. Those within 0.3 eV can differ, since a flatter band nearby can outweigh that state.", "The rest of the states lies in shells that aren't named, such as most elements' outer s, or in no orbital, as between the atoms. Most metals' empty p shells aren't projected on, so their neighbours' counts and shares take in part of that weight.", "The remaining notes are on the crystal's structure and ground state.", "In a crystal of molecules, the gap in r²SCAN+rVV10 was typically 35 to 45% narrower than by G₀W₀ in our tests."], "values": {"filled_shells": {"N 2p": {"electrons_per_atom": 3.5, "centre_eV": -4.32, "lower_mark_eV": -8.9, "upper_mark_eV": -1.1}, "H 1s": {"electrons_per_atom": 0.6, "centre_eV": -5.75, "lower_mark_eV": -9.7, "upper_mark_eV": -3.1}, "Zn 3d": {"electrons_per_atom": 10.0, "centre_eV": -3.69, "lower_mark_eV": -5.1, "upper_mark_eV": -1.7}, "C 2p": {"electrons_per_atom": 2.7, "centre_eV": -5.05, "lower_mark_eV": -9.6, "upper_mark_eV": -1.4}, "O 2p": {"electrons_per_atom": 4.9, "centre_eV": -3.12, "lower_mark_eV": -7.3, "upper_mark_eV": -0.5}}, "shares_within_0.3_eV_of_the_valence_band_top_percent": {"O 2p": 56, "Zn 3d": 16, "N 2p": 15, "C 2p": 6, "H 1s": 1, "the rest": 6}, "shares_within_0.3_eV_of_the_conduction_band_bottom_percent": {"C 2p": 61, "N 2p": 20, "O 2p": 11, "H 1s": 3, "the rest": 4}, "shares_of_the_highest_filled_state_percent": {"O 2p": 49, "N 2p": 20, "Zn 3d": 15, "C 2p": 7, "H 1s": 2, "the rest": 7}, "shares_of_the_lowest_empty_state_percent": {"C 2p": 61, "N 2p": 19, "O 2p": 11, "H 1s": 5, "the rest": 5}}, "structure": {"cell": {"a": 5.032, "b": 6.417, "c": 12.581, "alpha": 107.16, "beta": 93.74, "gamma": 110.59}, "sites": [["N", "2i", 0.0734, 0.9623, 0.8345], ["H", "2i", 0.0167, 0.7572, 0.3416], ["H", "2i", 0.2199, 0.9901, 0.5421], ["H", "2i", 0.2014, 0.488, 0.548], ["H", "2i", 0.2526, 0.713, 0.8115], ["H", "2i", 0.3731, 0.4426, 0.1018], ["H", "2i", 0.4448, 0.6956, 0.9736], ["H", "2i", 0.5065, 0.2695, 0.4593], ["H", "2i", 0.5135, 0.624, 0.655], ["Zn", "1a", 0, 0, 0], ["C", "2i", -0.0045, 0.1056, 0.7925], ["C", "2i", 0.046, 0.1208, 0.6874], ["C", "2i", 0.1588, 0.7567, 0.1368], ["C", "2i", 0.1738, 0.9795, 0.624], ["C", "2i", 0.1918, 0.8238, 0.7729], ["C", "2i", 0.2444, 0.8231, 0.6653], ["C", "2i", 0.3714, 0.6588, 0.5991], ["O", "2i", 0.1841, 0.777, 0.0401], ["O", "2i", 0.2552, 0.6398, 0.1794], ["O", "2i", 0.3985, 0.2916, 0.0698]], "relaxed_in": "r²SCAN+rVV10", "starting_structure": "a measured one from the Crystallography Open Database"}, "ground_state": {"method": "r²SCAN+rVV10", "program": "our DFT code", "energy_above_hull_meV_per_atom": 138, "magnetic_order": "none"}, "run_times": {"this_property": ["Our DFT code, r²SCAN+rVV10 single point with density of states (39 atoms, 90 k-points, 600-point k-mesh for the density of states): 83 s on 16 vCPUs (AMD EPYC)."]}}